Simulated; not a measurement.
{"formula": "Ba2AgAu", "space_group": "P2_1/m", "property": "relaxed structure and formation energy", "method": {"name": "r²SCAN", "program": "dft", "known_error": "On alloys and other crystals with few anions or none in our tests, it missed measured formation enthalpies by 0.05 eV per atom and volumes by 1.5% on average. Its competing phases and elements may have used any of our builds. Put on one zero, their energies agreed within 0.13 meV per atom in nine of ten, but about one magnetic run in fifty ended in another state."}, "notes": ["A learned potential took the relaxation's first steps, and DFT finished it. No distortion of lower symmetry was looked for, except any that an order of spins or orbitals brings, so the crystal may be unstable against one.", "The values with spin–orbit coupling rest on a further run, with no atom moved. All the others leave it out.", "The hull is built from a list of measured and predicted phases of these elements, in the same method. Most of those were relaxed by a learned potential and then loosely by DFT, which in a few left the potential's cell as it was.", "In our tests the cohesive energies of 22 transition metals missed by 0.4 eV per atom on average, and a compound carries its elements' errors in proportion.", "The states at the Fermi level are averaged over about 0.1 eV.", "A label such as Ba1 counts that element's sites, in the structure's order.", "The formation energy is relative to bcc Ba, fcc Ag and fcc Au."], "structure": {"cell": {"a": 6.519, "b": 4.99, "c": 8.557, "beta": 90.43}, "sites": [["Ba", "2e", 0.1295, 0.25, 0.1927], ["Ba", "2e", 0.358, 0.25, 0.6746], ["Ag", "2e", 0.6116, 0.25, 0.0318], ["Au", "2e", 0.8581, 0.25, 0.54]], "relaxed_in": "r²SCAN", "before_relaxation": {"source": "a calculated one from the Open Quantum Materials Database", "space_group": "P2_1/m", "cell": {"a": 6.601, "b": 4.995, "c": 8.605, "beta": 90.18}, "sites": [["Ba", "2e", 0.1303, 0.25, 0.1893], ["Ba", "2e", 0.3606, 0.25, 0.6748], ["Ag", "2e", 0.616, 0.25, 0.0337], ["Au", "2e", 0.8616, 0.25, 0.5398]]}}, "values": {"formation_energy_eV_per_atom": -0.529, "energy_above_hull_meV_per_atom": 0, "cohesive_energy_eV_per_atom": 3.12, "band_gap_eV": 0.0, "states_at_fermi_level_per_eV_per_atom": 0.63, "unenhanced_sommerfeld_coefficient_mJ_per_K2_per_mol_of_atoms": 1.48, "density_g_per_cm3": 6.91, "volume_Å3_per_atom": 34.79, "magnetic_order": "none", "formation_energy_with_spin_orbit_eV_per_atom": -0.526, "band_gap_with_spin_orbit_eV": 0.0, "states_at_fermi_level_with_spin_orbit_per_eV_per_atom": 0.61, "dimensions_of_bonding": 3, "is_polar": false, "nearest_neighbours_Å": {"Ag–Ag": 2.94, "Au–Au": 3.18, "Ba–Au": 3.39}, "neighbours": {"Ba1": "3 Au (2 at 3.39 and 1 at 3.47 Å), 4 Ag (1 at 3.44, 2 at 3.58 and 1 at 3.64 Å) and 7 Ba at 4.20 to 4.46 Å", "Ba2": "4 Au (2 at 3.40, 1 at 3.45 and 1 at 3.47 Å), 3 Ag (1 at 3.46 and 2 at 3.54 Å) and 7 Ba at 4.20 to 4.37 Å", "Ag": "2 Ag at 2.94 Å (116° apart) and 7 Ba at 3.44 to 3.64 Å", "Au": "2 Au at 3.18 Å and 7 Ba at 3.39 to 3.47 Å"}, "lowest_mixture_of_other_formulas": [{"formula": "Ba4Ag3Au", "space_group": "Pm", "share_of_atoms": 0.5, "formation_energy_eV_per_atom": -0.398, "structure_is_from": "OQMD"}, {"formula": "Ba4AgAu3", "space_group": "Pm", "share_of_atoms": 0.5, "formation_energy_eV_per_atom": -0.66, "structure_is_from": "OQMD"}], "energy_above_that_mixture_meV_per_atom": 0}, "notes_on_the_results": {"notes": ["Another structure of this formula, one from OQMD in space group Pmc2_1, is level with the crystal, and has nearly the same volume.", "No lower state came from starting with parallel or opposed spins."]}, "run_times": {"relaxation_and_ground_state": ["The learned potential PET-MAD, first guess at the structure, which DFT may not use (8 atoms): 16 s on 4 vCPUs (AMD EPYC).", "r²SCAN single point, 8 runs (8 atoms): from 13 s (120 k-points, light settings) to 44 s (120 k-points, spin-polarised, light settings) on 4 vCPUs (AMD EPYC), summing to 3.7 min.", "r²SCAN single point, 3 runs: from 12 s (8 atoms, 300 k-points) to 22 s (16 atoms, 60 k-points, spin-polarised, light settings) on 16 vCPUs (AMD EPYC), summing to 48 s.", "r²SCAN relaxation (8 atoms, 144 k-points, 5 steps): 14 s on 16 vCPUs (AMD EPYC).", "r²SCAN single point with band energies (8 atoms, 168 k-points, bands at 234 k-points): 14 s on 16 vCPUs (AMD EPYC).", "r²SCAN single point with density of states (8 atoms, 80 k-points, 640-point k-mesh for the density of states): 12 s on 16 vCPUs (AMD EPYC).", "r²SCAN+SOC single point with density of states (8 atoms, 80 k-points, 640-point k-mesh for the density of states): 32 s on 16 vCPUs (AMD EPYC).", "Together these used 48 vCPU-minutes."]}}